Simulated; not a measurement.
{"material": "amorphous Si₈₇Al₁₃ oxynitride with 6% N", "nominal_atomic_percent": {"Al": 4.52, "N": 3.92, "O": 61.35, "Si": 30.22}, "how_its_cells_were_made": "The learned potential PET-MAD-S 1.6 cooled 6 melts of about 99 atoms (starting temperature 4200 to 4500 K) at 92 to 98 K/ps, with its pressure corrected to DFT's, to 45% of their starting temperature, and then to 300 K in a few ps. VASP, in r²SCAN+rVV10 without spin, then relaxed each glass's atoms and volume at 0 K. Springs kept the hot anions from pairing. So fast a quench leaves more disorder than a real glass has, and the composition may really crystallise or unmix.", "cell": "Number 3 of 6. One cell's values scatter about the glass's.", "atoms_in_the_cell": {"Al": 5, "N": 3, "O": 61, "Si": 29}, "structure": {"method": "A learned potential's quench, last relaxed in r²SCAN+rVV10 by our DFT code.", "cubic_cell_side_angstrom": 11.107, "positions_angstrom": {"Al": [[1.22, 1.96, 0.02], [1.58, 8.48, 9.23], [9.61, 8.7, 8.43], [6.28, 10.91, 9.96], [7.96, 1.53, 1.23]], "N": [[10.95, 9.2, 9.55], [9.1, 3.99, 3.36], [5.68, 9.7, 8.74]], "O": [[6.67, 0.5, 7.21], [6.75, 6.36, 7.17], [4.29, 8.4, 4.55], [4.47, 0.12, 2.59], [10.49, 10.03, 3.55], [7.04, 5.55, 2.01], [8.26, 9.72, 8.22], [1.77, 1.35, 1.53], [2.8, 9.53, 8.61], [10.82, 4.1, 5.67], [9.9, 0.51, 8.43], [9.28, 7.28, 7.58], [5.23, 1.28, 9.25], [2.69, 5.35, 9.8], [1.32, 7.05, 8.3], [2.53, 1.95, 9.96], [6.55, 9.0, 6.23], [3.24, 10.45, 0.32], [10.53, 11.04, 6.04], [8.04, 0.67, 10.55], [0.53, 2.07, 7.09], [4.58, 2.43, 6.97], [0.87, 5.44, 1.71], [4.41, 7.71, 7.45], [5.81, 10.53, 0.42], [10.82, 6.05, 4.06], [4.97, 3.95, 2.41], [3.14, 8.63, 2.19], [0.14, 5.82, 10.29], [7.53, 3.2, 1.13], [0.12, 7.82, 2.33], [8.68, 5.68, 5.5], [9.62, 1.74, 1.7], [9.45, 5.07, 0.92], [4.56, 4.14, 4.94], [3.05, 2.52, 3.54], [10.8, 0.68, 10.71], [4.62, 3.68, 9.94], [5.28, 6.16, 9.36], [1.23, 0.65, 4.07], [9.06, 2.31, 6.86], [6.88, 2.96, 8.1], [4.61, 5.67, 0.58], [2.19, 8.07, 10.83], [4.24, 10.1, 6.49], [5.98, 10.5, 4.44], [0.76, 4.47, 8.13], [0.34, 3.4, 0.11], [4.51, 1.67, 0.54], [2.36, 3.7, 6.23], [8.72, 4.79, 7.95], [4.36, 5.11, 7.26], [0.91, 9.87, 1.08], [9.79, 1.44, 4.23], [7.12, 0.62, 2.4], [9.2, 2.75, 9.47], [4.8, 6.58, 2.92], [5.58, 1.96, 4.06], [2.23, 6.76, 3.63], [9.7, 9.68, 0.96], [0.47, 2.95, 3.11]], "Si": [[5.21, 9.45, 5.36], [3.95, 3.84, 6.39], [5.83, 1.79, 7.74], [9.43, 1.2, 9.8], [5.25, 6.37, 7.76], [11.01, 4.9, 0.49], [6.83, 9.94, 7.52], [4.09, 2.19, 10.19], [9.99, 2.55, 3.05], [10.75, 9.31, 2.16], [9.83, 4.93, 4.65], [10.82, 10.1, 10.93], [4.53, 3.12, 3.69], [8.35, 6.09, 7.04], [0.83, 3.64, 6.76], [5.86, 0.54, 3.35], [2.49, 9.14, 0.82], [8.47, 3.23, 8.07], [4.25, 5.24, 10.19], [4.21, 9.27, 7.94], [4.49, 0.11, 0.99], [10.27, 1.22, 7.03], [0.78, 6.46, 2.94], [5.41, 5.43, 1.96], [8.25, 4.45, 1.85], [10.82, 0.23, 4.47], [1.25, 5.67, 9.1], [3.62, 7.57, 3.34], [1.68, 1.86, 3.04]]}}, "density": {"method": "The volume that VASP's r²SCAN+rVV10 gave after the learned potential's quench.", "known_error": "It was 4% from the measured density (root mean square) in 45 oxide glasses and dense films.", "g_per_cm3": 2.38}, "thermal_conductivity": {"method": "Calculated by the harmonic theory of Allen and Feldman, in r²SCAN+rVV10 without spin, by our plane-wave PAW DFT code. That relaxed the cell's atoms again at its volume, to 0.003 eV/Å, and found its force constants by perturbation theory, at 500 eV and Γ. They were interpolated to 4×4×4 wavevectors, with the long-ranged forces of the Born charges. A mode's diffusivity sums its couplings to the others by the heat flux, and we gave that sum's delta function a Gaussian's standard deviation of 1.5 meV, which is four spacings of the lower half of the modes. The modes have Bose–Einstein statistics, and the structure is frozen at every temperature. Anharmonicity, the long free paths of sound waves, any electrons' heat and a film's interfaces are left out.", "known_error": "It usually reads low, and it failed its check on films. For about 55 bulk oxide glasses at room temperature, it gave a median 0.8 of the measured value, and 0.65 to 1.1 for eight in ten. About a quarter of those were measured as diffusivities, which we multiplied by our own heat capacities. For 19 oxide and nitride films the median was 0.8 too, but that range was 0.5 to 1.6, and it predicted the changes between one laboratory's films no better than assuming none. In–Zn and In–Ga–Zn oxides read 0.45 to 0.75, and no oxide of Hf or Zr could be checked. Other temperatures are nearly unchecked, and the cold values can be much lower still, as Si₃N₄'s was at 100 K.", "at_300_k_w_per_m_k": 0.939, "along_x_y_and_z_at_300_k_w_per_m_k": [0.939, 0.919, 0.961], "by_temperature_w_per_m_k": {"100 K": 0.449, "150 K": 0.638, "200 K": 0.771, "250 K": 0.867, "300 K": 0.939, "400 K": 1.04, "500 K": 1.1, "600 K": 1.14}}, "dielectric_response": {"method": "Perturbation theory in r²SCAN+rVV10 by our DFT code, on a shifted 2×2×2 mesh, with the ions' part from the harmonic modes at Γ. One soft mode can dominate that part in a cell.", "known_error": "These weren't themselves checked against measurements. In 356 oxide cells both constants were a median 2% above those of a method in VASP, whose static constant erred by about 25% against measured oxides. That one was 1.6 to 1.8 times too high for five of nine films with much La or Zr, and only 0.4 to 0.6 of the four highest measured constants, those of Nb₂O₅, SrTa₂O₆, LaLuO₃ and a bismuth borate.", "electronic_dielectric_constant": 2.31, "static_dielectric_constant": 4.49, "mean_born_charges_e": {"Al": 2.65, "N": -1.9, "O": -1.64, "Si": 3.19}}, "run_times": ["r²SCAN+rVV10 relaxation, perturbation theory with a field and Allen–Feldman sums in our DFT code (98 atoms): 375 s on 16 vCPUs (AMD EPYC)."]}